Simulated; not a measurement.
{"formula": "C14H14BrF3O2", "space_group": "P-1", "property": "band gap", "method": {"name": "HSE06, without phonons or spin–orbit coupling, but for the values that name the coupling", "program": "dft", "known_error": "In our tests on crystals of molecules or rare-gas atoms, HSE06's gap was 2 to 4.6 eV narrower than our G₀W₀'s and 3.8 narrower than one measured band gap, though 0.3 above one edge of absorption."}, "notes": ["HSE06's band edges were sought on its k-mesh, at points where the ground state's bands lie at or near their edges, and where its own levels pointed to a narrower gap. So a place that symmetry doesn't fix is usually taken from those bands, and is only rough.", "Coordinates of k are in the reciprocal axes of the conventional cell."], "structure": {"cell": {"a": 7.963, "b": 8.962, "c": 10.384, "alpha": 95.22, "beta": 111.57, "gamma": 104.5}, "sites": [["C", "2i", 0.0023, 0.0849, 0.293], ["C", "2i", 0.0258, 0.3776, 0.8394], ["C", "2i", 0.0257, 0.5277, 0.2588], ["C", "2i", 0.0962, 0.5409, 0.681], ["C", "2i", 0.107, 0.6971, 0.0966], ["C", "2i", 0.107, 0.0393, 0.2067], ["C", "2i", 0.1412, 0.1571, 0.4438], ["C", "2i", 0.2031, 0.3542, 0.8767], ["C", "2i", 0.2308, 0.9464, 0.2839], ["C", "2i", 0.2711, 0.5146, 0.7201], ["C", "2i", 0.2751, 0.9506, 0.4218], ["C", "2i", 0.2833, 0.8297, 0.2031], ["C", "2i", 0.3273, 0.4222, 0.8177], ["C", "2i", 0.3896, 0.9126, 0.1189], ["H", "2i", 0.005, 0.9685, 0.1035], ["H", "2i", 0.0318, 0.7443, 0.0069], ["H", "2i", 0.0709, 0.8319, 0.7515], ["H", "2i", 0.0558, 0.613, 0.6039], ["H", "2i", 0.1055, 1.019, 0.7082], ["H", "2i", 0.0731, 0.1876, 0.5118], ["H", "2i", 0.1632, 0.5087, 0.2892], ["H", "2i", 0.1602, 0.6105, 0.0565], ["H", "2i", 0.1906, 0.1444, 0.1862], ["H", "2i", 0.247, 0.2822, 0.9537], ["H", "2i", 0.2512, 0.2628, 0.4493], ["H", "2i", 0.3478, 0.8751, 0.4799], ["H", "2i", 0.4635, 0.4021, 0.846], ["H", "2i", 0.5237, 0.8349, 0.354], ["O", "2i", 0.2352, 0.0472, 0.5081], ["O", "2i", 0.4044, 0.7556, 0.2915], ["Br", "2i", 0.4362, 0.6061, 0.635], ["F", "2i", 0.2887, 0.9867, 0.027], ["F", "2i", 0.4315, 0.8093, 0.0425], ["F", "2i", 0.446, 0.9792, 0.7941]], "relaxed_in": "r²SCAN+rVV10", "starting_structure": "a measured one from the Crystallography Open Database"}, "values": {"band_gap_eV": 4.78, "gap_type": "indirect", "valence_top_at": "zone-boundary point k = (0.5, −0.5, 0)", "conduction_bottom_at": "zone-boundary point k = (0, 0, 0.5)", "least_direct_gap_eV": 4.82, "least_direct_gap_at": "near k = (0, 0.21, −0.42)", "band_gap_with_spin_orbit_eV": 4.78}, "ground_state": {"method": "r²SCAN+rVV10", "program": "dft", "energy_above_hull_meV_per_atom": 226, "band_gap_eV": 3.83, "magnetic_order": "none"}, "notes_on_the_results": {"notes": ["Spin–orbit coupling doesn't change the gap in r²SCAN on this structure, and so is taken not to change HSE06's.", "The remaining notes are on the crystal's structure and ground state.", "Its volume ends 9% smaller and its cell's b ends 6% shorter than in the measured structure from which it began. The calculation leaves out thermal and zero-point expansion."]}, "run_times": {"this_property": ["HSE06 single point with band energies (68 atoms, 12 k-points, bands at 7 k-points): 61 s on 32 vCPUs (Intel Xeon).", "r²SCAN single point, 2 runs (68 atoms): 14 s (72 k-points) and 15 s (18 k-points) on 16 vCPUs.", "r²SCAN single point with band energies, 2 runs (68 atoms, 18 k-points): 48 s (bands at 44 k-points) and 55 s (bands at 78 k-points) on 16 vCPUs (Intel Xeon).", "r²SCAN+SOC single point with band energies (68 atoms, 18 k-points, with a search for the band edges over many further k-points): 33 s on 16 vCPUs (Intel Xeon).", "Together these used 77 vCPU-minutes.", "Of these, the runs added for a study of the band edges with spin–orbit coupling (methods run: r²SCAN, r²SCAN+SOC) used 44 vCPU-minutes.", "A calculation may also rest on runs that weren't added for it."]}}